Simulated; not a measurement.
{"formula": "CrRuIr2", "space_group": "P4/mmm", "property": "electric field gradients and quadrupole couplings", "method": {"name": "r²SCAN", "program": "dft", "known_error": "These runs use the DFT code's usual PAW data, as the ground state did."}, "notes": ["The gradients are for atoms at rest. Vzz is the tensor's principal value of largest size. A coupling is the size of eQVzz/h, for the isotope's tabulated quadrupole moment Q (Stone, IAEA, INDC(NDS)-0833, 2021).", "Spin–orbit coupling is left out, which can move the gradients at and beside Ir. In our tests it moved some heavy elements' by next to nothing, and Bi's in Bi₂Se₃ by over half.", "The gradients are those of the magnetic state, whose order, uneven filling of the orbitals or slight distortion can give a site a gradient or an asymmetry that the structure's symmetry forbids. Where it makes a site's atoms differ, the largest is given. An NQR line leaves out the hyperfine field of that order, which would split it.", "The remaining notes are on the crystal's structure and ground state.", "r²SCAN puts the magnetic metals Cr, Fe and Co too low in energy beside many of their compounds, so one that has been made can seem unstable, most of all where that element is among its competing phases.", "The magnetic orders were compared without spin–orbit coupling, which is strong on Ru, and can change which is lowest.", "r²SCAN can give a metal moments that are too large, or that the real one lacks, and can choose the wrong order."], "caution": "Some of these results are doubtful; see the notes after them.", "values": {"sites": {"Cr": {"Vzz_1e21_V_per_m2": -0.1, "asymmetry": 0.0, "isotope": "53Cr", "quadrupole_coupling_size_MHz": 0.379, "highest_NQR_line_MHz": 0.19}, "Ru": {"Vzz_1e21_V_per_m2": -1.67, "asymmetry": 0.0, "isotope": "101Ru", "quadrupole_coupling_size_MHz": 18.6, "highest_NQR_line_MHz": 5.58}, "Ir": {"Vzz_1e21_V_per_m2": -4.76, "asymmetry": 0.55, "Vzz_axis": "at right angles to c", "isotope": "191Ir", "quadrupole_coupling_size_MHz": 93.8, "highest_NQR_line_MHz": 49.2}}}, "structure": {"cell": {"a": 3.805, "c": 3.783}, "sites": [["Cr", "1a", 0, 0, 0], ["Ru", "1c", 0.5, 0.5, 0], ["Ir", "2e", 0, 0.5, 0.5]], "relaxed_in": "r²SCAN", "starting_structure": "a calculated one from the Alexandria database"}, "ground_state": {"method": "r²SCAN", "program": "dft", "energy_above_hull_meV_per_atom": 21, "magnetic_order": "ferrimagnetic"}, "notes_on_the_results": {"notes": ["By Löwdin's projections in the DFT code, Ir's d orbitals hold 7.85 electrons, and dxy + dx²−y² − (dxz + dyz)/2 − dz² is +0.06, with z along the axis of Vzz. These counts move charge from anions to cations, so they compare only between sites with like neighbours, and to about 0.03 electron. A positive imbalance makes Vzz more positive, but uneven p orbitals, which aren't counted, often outweigh it.", "The gradient at Ir is less sure than the known error says.", "At Cr and Ru, a coarser mesh of k-points may change the gradient by up to a quarter, or by 0.04 × 10²¹ V/m² where it is small."]}, "run_times": {"this_property": ["r²SCAN single point with electric field gradients (4 atoms, 17,640 k-points, spin-polarised): 91 s on 16 vCPUs (Intel Xeon).", "r²SCAN single point with electric field gradients on a coarser k-mesh as a check (4 atoms, 6,750 k-points, spin-polarised): 2.2 min on 4 vCPUs (Intel Xeon).", "r²SCAN single point (4 atoms, 3,920 k-points, spin-polarised): 86 s on 4 vCPUs (Intel Xeon).", "Together these used 39 vCPU-minutes."]}}